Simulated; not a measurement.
{"formula": "Li4TaN3", "space_group": "Ibca", "property": "infrared spectrum", "method": {"name": "r²SCAN, from the harmonic vibrations at Γ and the Born charges", "program": "dft", "known_error": "In our tests of r²SCAN on 200 measured infrared and Raman lines of 41 crystals, half of the frequencies were within 1.6% and nine in ten within 7%, soft ones worst, but no intensity was compared with a measurement."}, "notes": ["By symmetry, the optical modes are 10Ag + 12B1g + 13B2g + 13B3g, seen in Raman spectra alone; 11B1u + 12B2u + 12B3u, seen in infrared spectra alone; and 10Au, seen in neither.", "Only a few kinds of bond are examined in naming a mode's motion, so it may also stretch others.", "The lines are at their harmonic, transverse frequencies. Stability away from Γ wasn't calculated. Intensities are areas, averaged over directions and for a mole of the formula as it's written. A relative one has the largest as 100, and is null where symmetry forbids the line. Brackets give the direction of the field that is absorbed. Only the main shares of the kinetic energy are given.", "The values leave out spin–orbit coupling.", "The remaining notes are on the crystal's structure and ground state.", "The gap in r²SCAN is typically 20 to 30% too narrow, by our tests."], "caution": "Some of these results are doubtful; see the notes after them.", "values": {"infrared_active_lines": 35, "strongest_line_cm-1": 616, "its_intensity_km_per_mol": 805, "total_intensity_km_per_mol": 6164, "highest_polar_longitudinal_frequency_cm-1": 876, "lines": [{"frequency_cm-1": 99, "symmetry": "B3g", "relative_intensity": null, "raman_active": true, "kinetic_energy": "Ta 88%"}, {"frequency_cm-1": 114, "symmetry": "B1g", "relative_intensity": null, "raman_active": true, "kinetic_energy": "Ta 87%"}, {"frequency_cm-1": 120, "symmetry": "B2g", "relative_intensity": null, "raman_active": true, "kinetic_energy": "Ta 76%, N 19%"}, {"frequency_cm-1": 133, "symmetry": "B3g", "relative_intensity": null, "raman_active": true, "kinetic_energy": "Ta 84%"}, {"frequency_cm-1": 144, "symmetry": "B2g", "relative_intensity": null, "raman_active": true, "kinetic_energy": "Ta 77%"}, {"frequency_cm-1": 145, "symmetry": "Au", "relative_intensity": null, "raman_active": false, "kinetic_energy": "Ta 83%"}, {"frequency_cm-1": 147, "symmetry": "B3u (∥ a)", "relative_intensity": 1, "raman_active": false, "kinetic_energy": "Ta 81%"}, {"frequency_cm-1": 154, "symmetry": "B2u (∥ b)", "relative_intensity": 2, "raman_active": false, "kinetic_energy": "Ta 76%"}, {"frequency_cm-1": 170, "symmetry": "Ag", "relative_intensity": null, "raman_active": true, "kinetic_energy": "Ta 87%"}, {"frequency_cm-1": 199, "symmetry": "B1u (∥ c)", "relative_intensity": 10, "raman_active": false, "kinetic_energy": "Li 85%"}, {"frequency_cm-1": 215, "symmetry": "B2u (∥ b)", "relative_intensity": 5, "raman_active": false, "kinetic_energy": "Li 72%, N 15%"}, {"frequency_cm-1": 229, "symmetry": "B3u (∥ a)", "relative_intensity": 0, "raman_active": false, "kinetic_energy": "Li 89%"}, {"frequency_cm-1": 240, "symmetry": "B2g", "relative_intensity": null, "raman_active": true, "kinetic_energy": "Li 90%"}, {"frequency_cm-1": 244, "symmetry": "Ag", "relative_intensity": null, "raman_active": true, "kinetic_energy": "Li 76%, N 22%"}, {"frequency_cm-1": 248, "symmetry": "B3u (∥ a)", "relative_intensity": 5, "raman_active": false, "kinetic_energy": "Li 57%, N 24%, Ta 19%"}, {"frequency_cm-1": 255, "symmetry": "B2u (∥ b)", "relative_intensity": 2, "raman_active": false, "kinetic_energy": "Li 75%, N 17%"}, {"frequency_cm-1": 256, "symmetry": "Ag", "relative_intensity": null, "raman_active": true, "kinetic_energy": "Li 91%"}, {"frequency_cm-1": 262, "symmetry": "B1u (∥ c)", "relative_intensity": 0, "raman_active": false, "kinetic_energy": "Li 54%, N 34%"}, {"frequency_cm-1": 265, "symmetry": "B3u (∥ a)", "relative_intensity": 0, "raman_active": false, "kinetic_energy": "N 57%, Li 40%"}, {"frequency_cm-1": 268, "symmetry": "B2g", "relative_intensity": null, "raman_active": true, "kinetic_energy": "Li 57%, Ta 23%, N 20%"}, {"frequency_cm-1": 271, "symmetry": "B3u (∥ a)", "relative_intensity": 1, "raman_active": false, "kinetic_energy": "Li 88%"}, {"frequency_cm-1": 296, "symmetry": "B2u (∥ b)", "relative_intensity": 0, "raman_active": false, "kinetic_energy": "Li 92%"}, {"frequency_cm-1": 301, "symmetry": "Au", "relative_intensity": null, "raman_active": false, "kinetic_energy": "Li 79%, N 21%"}, {"frequency_cm-1": 302, "symmetry": "B2g", "relative_intensity": null, "raman_active": true, "kinetic_energy": "Li 59%, N 38%"}, {"frequency_cm-1": 321, "symmetry": "B1g", "relative_intensity": null, "raman_active": true, "kinetic_energy": "Li 89%", "motion": "stretches Li–N"}, {"frequency_cm-1": 326, "symmetry": "B1g", "relative_intensity": null, "raman_active": true, "kinetic_energy": "N 86%"}, {"frequency_cm-1": 330, "symmetry": "B1u (∥ c)", "relative_intensity": 0, "raman_active": false, "kinetic_energy": "Li 69%, N 31%", "motion": "stretches Li–N"}, {"frequency_cm-1": 333, "symmetry": "B3g", "relative_intensity": null, "raman_active": true, "kinetic_energy": "N 58%, Li 38%"}, {"frequency_cm-1": 349, "symmetry": "B1g", "relative_intensity": null, "raman_active": true, "kinetic_energy": "Li 93%", "motion": "stretches Li–N"}, {"frequency_cm-1": 351, "symmetry": "B2g", "relative_intensity": null, "raman_active": true, "kinetic_energy": "N 75%, Li 24%", "motion": "stretches Li–N"}, {"frequency_cm-1": 354, "symmetry": "B3g", "relative_intensity": null, "raman_active": true, "kinetic_energy": "N 60%, Li 40%"}, {"frequency_cm-1": 359, "symmetry": "Ag", "relative_intensity": null, "raman_active": true, "kinetic_energy": "Li 57%, N 42%", "motion": "stretches Li–N"}, {"frequency_cm-1": 360, "symmetry": "B2u (∥ b)", "relative_intensity": 4, "raman_active": false, "kinetic_energy": "N 51%, Li 48%", "motion": "stretches Li–N"}, {"frequency_cm-1": 361, "symmetry": "B3u (∥ a)", "relative_intensity": 18, "raman_active": false, "kinetic_energy": "N 64%, Li 34%", "motion": "stretches Li–N"}, {"frequency_cm-1": 365, "symmetry": "B3g", "relative_intensity": null, "raman_active": true, "kinetic_energy": "N 71%, Li 28%"}, {"frequency_cm-1": 368, "symmetry": "Au", "relative_intensity": null, "raman_active": false, "kinetic_energy": "N 79%, Li 21%", "motion": "stretches Li–N"}, {"frequency_cm-1": 368, "symmetry": "B3u (∥ a)", "relative_intensity": 13, "raman_active": false, "kinetic_energy": "Li 59%, N 39%"}, {"frequency_cm-1": 370, "symmetry": "B2u (∥ b)", "relative_intensity": 15, "raman_active": false, "kinetic_energy": "N 81%, Li 17%", "motion": "stretches Li–N"}, {"frequency_cm-1": 376, "symmetry": "B1u (∥ c)", "relative_intensity": 11, "raman_active": false, "kinetic_energy": "N 66%, Li 32%"}, {"frequency_cm-1": 381, "symmetry": "Ag", "relative_intensity": null, "raman_active": true, "kinetic_energy": "N 59%, Li 41%", "motion": "stretches Li–N"}, {"frequency_cm-1": 390, "symmetry": "B3g", "relative_intensity": null, "raman_active": true, "kinetic_energy": "Li 76%, N 23%"}, {"frequency_cm-1": 390, "symmetry": "B2g", "relative_intensity": null, "raman_active": true, "kinetic_energy": "Li 75%, N 25%", "motion": "stretches Li–N"}, {"frequency_cm-1": 401, "symmetry": "B1g", "relative_intensity": null, "raman_active": true, "kinetic_energy": "Li 62%, N 38%", "motion": "stretches Li–N"}, {"frequency_cm-1": 404, "symmetry": "B3g", "relative_intensity": null, "raman_active": true, "kinetic_energy": "N 61%, Li 32%"}, {"frequency_cm-1": 408, "symmetry": "B2u (∥ b)", "relative_intensity": 33, "raman_active": false, "kinetic_energy": "Li 75%, N 23%", "motion": "stretches Li–N"}, {"frequency_cm-1": 413, "symmetry": "B1u (∥ c)", "relative_intensity": 10, "raman_active": false, "kinetic_energy": "Li 69%, N 31%"}, {"frequency_cm-1": 425, "symmetry": "B3u (∥ a)", "relative_intensity": 16, "raman_active": false, "kinetic_energy": "Li 67%, N 31%", "motion": "stretches Li–N"}, {"frequency_cm-1": 431, "symmetry": "Au", "relative_intensity": null, "raman_active": false, "kinetic_energy": "Li 58%, N 32%"}, {"frequency_cm-1": 437, "symmetry": "Ag", "relative_intensity": null, "raman_active": true, "kinetic_energy": "Li 87%", "motion": "stretches Li–N"}, {"frequency_cm-1": 438, "symmetry": "B1g", "relative_intensity": null, "raman_active": true, "kinetic_energy": "N 53%, Li 45%", "motion": "stretches Li–N"}, {"frequency_cm-1": 439, "symmetry": "Au", "relative_intensity": null, "raman_active": false, "kinetic_energy": "N 55%, Li 45%", "motion": "stretches Li–N"}, {"frequency_cm-1": 443, "symmetry": "B2g", "relative_intensity": null, "raman_active": true, "kinetic_energy": "Li 96%", "motion": "stretches Li–N"}, {"frequency_cm-1": 448, "symmetry": "B1g", "relative_intensity": null, "raman_active": true, "kinetic_energy": "Li 51%, N 49%"}, {"frequency_cm-1": 452, "symmetry": "B3g", "relative_intensity": null, "raman_active": true, "kinetic_energy": "Li 88%", "motion": "stretches Li–N"}, {"frequency_cm-1": 455, "symmetry": "B3u (∥ a)", "relative_intensity": 0, "raman_active": false, "kinetic_energy": "Li 71%, N 24%", "motion": "stretches Li–N"}, {"frequency_cm-1": 459, "symmetry": "B1u (∥ c)", "relative_intensity": 0, "raman_active": false, "kinetic_energy": "Li 50%, N 49%", "motion": "stretches Li–N"}, {"frequency_cm-1": 459, "symmetry": "Ag", "relative_intensity": null, "raman_active": true, "kinetic_energy": "Li 61%, N 37%"}, {"frequency_cm-1": 463, "symmetry": "B1u (∥ c)", "relative_intensity": 40, "raman_active": false, "kinetic_energy": "Li 87%", "motion": "stretches Li–N"}, {"frequency_cm-1": 483, "symmetry": "B3g", "relative_intensity": null, "raman_active": true, "kinetic_energy": "Li 93%"}, {"frequency_cm-1": 486, "symmetry": "B2g", "relative_intensity": null, "raman_active": true, "kinetic_energy": "Li 78%, N 22%", "motion": "stretches Li–N"}, {"frequency_cm-1": 488, "symmetry": "Au", "relative_intensity": null, "raman_active": false, "kinetic_energy": "Li 72%, N 28%"}, {"frequency_cm-1": 501, "symmetry": "B2u (∥ b)", "relative_intensity": 56, "raman_active": false, "kinetic_energy": "Li 93%", "motion": "stretches Li–N"}, {"frequency_cm-1": 503, "symmetry": "B1u (∥ c)", "relative_intensity": 66, "raman_active": false, "kinetic_energy": "Li 50%, N 48%", "motion": "stretches Li–N"}, {"frequency_cm-1": 505, "symmetry": "B1g", "relative_intensity": null, "raman_active": true, "kinetic_energy": "Li 83%, N 17%", "motion": "stretches Li–N"}, {"frequency_cm-1": 516, "symmetry": "B2g", "relative_intensity": null, "raman_active": true, "kinetic_energy": "Li 88%", "motion": "stretches Li–N"}, {"frequency_cm-1": 516, "symmetry": "B1g", "relative_intensity": null, "raman_active": true, "kinetic_energy": "Li 67%, N 33%", "motion": "stretches Li–N"}, {"frequency_cm-1": 525, "symmetry": "B2u (∥ b)", "relative_intensity": 31, "raman_active": false, "kinetic_energy": "N 53%, Li 39%"}, {"frequency_cm-1": 531, "symmetry": "Au", "relative_intensity": null, "raman_active": false, "kinetic_energy": "Li 66%, N 33%"}, {"frequency_cm-1": 531, "symmetry": "B3u (∥ a)", "relative_intensity": 39, "raman_active": false, "kinetic_energy": "Li 64%, N 36%", "motion": "stretches Li–N"}, {"frequency_cm-1": 540, "symmetry": "Ag", "relative_intensity": null, "raman_active": true, "kinetic_energy": "Li 51%, N 48%", "motion": "stretches Li–N"}, {"frequency_cm-1": 553, "symmetry": "Au", "relative_intensity": null, "raman_active": false, "kinetic_energy": "Li 75%, N 25%", "motion": "stretches Li–N"}, {"frequency_cm-1": 558, "symmetry": "B3g", "relative_intensity": null, "raman_active": true, "kinetic_energy": "Li 97%", "motion": "stretches Li–N"}, {"frequency_cm-1": 560, "symmetry": "B2u (∥ b)", "relative_intensity": 3, "raman_active": false, "kinetic_energy": "Li 65%, N 29%"}, {"frequency_cm-1": 579, "symmetry": "B3g", "relative_intensity": null, "raman_active": true, "kinetic_energy": "Li 92%", "motion": "stretches Li–N"}, {"frequency_cm-1": 584, "symmetry": "B1u (∥ c)", "relative_intensity": 38, "raman_active": false, "kinetic_energy": "Li 79%, N 21%", "motion": "stretches Li–N"}, {"frequency_cm-1": 592, "symmetry": "Au", "relative_intensity": null, "raman_active": false, "kinetic_energy": "Li 75%, N 23%"}, {"frequency_cm-1": 594, "symmetry": "B2u (∥ b)", "relative_intensity": 14, "raman_active": false, "kinetic_energy": "Li 97%", "motion": "stretches Li–N"}, {"frequency_cm-1": 600, "symmetry": "B2g", "relative_intensity": null, "raman_active": true, "kinetic_energy": "N 54%, Li 41%", "motion": "stretches Li–N"}, {"frequency_cm-1": 610, "symmetry": "B1g", "relative_intensity": null, "raman_active": true, "kinetic_energy": "Li 85%", "motion": "stretches Li–N"}, {"frequency_cm-1": 612, "symmetry": "Ag", "relative_intensity": null, "raman_active": true, "kinetic_energy": "N 67%, Li 30%"}, {"frequency_cm-1": 616, "symmetry": "B3u (∥ a)", "relative_intensity": 100, "raman_active": false, "kinetic_energy": "N 90%", "motion": "stretches Ta–N"}, {"frequency_cm-1": 620, "symmetry": "B2g", "relative_intensity": null, "raman_active": true, "kinetic_energy": "Li 71%, N 26%"}, {"frequency_cm-1": 622, "symmetry": "B3g", "relative_intensity": null, "raman_active": true, "kinetic_energy": "N 91%", "motion": "stretches Ta–N"}, {"frequency_cm-1": 694, "symmetry": "B1g", "relative_intensity": null, "raman_active": true, "kinetic_energy": "N 85%", "motion": "stretches Ta–N"}, {"frequency_cm-1": 713, "symmetry": "B1u (∥ c)", "relative_intensity": 93, "raman_active": false, "kinetic_energy": "N 81%", "motion": "stretches Ta–N"}, {"frequency_cm-1": 732, "symmetry": "B2u (∥ b)", "relative_intensity": 91, "raman_active": false, "kinetic_energy": "N 88%", "motion": "stretches Ta–N"}, {"frequency_cm-1": 732, "symmetry": "B3g", "relative_intensity": null, "raman_active": true, "kinetic_energy": "N 89%", "motion": "stretches Ta–N"}, {"frequency_cm-1": 744, "symmetry": "B2g", "relative_intensity": null, "raman_active": true, "kinetic_energy": "N 89%", "motion": "stretches Ta–N"}, {"frequency_cm-1": 829, "symmetry": "B3u (∥ a)", "relative_intensity": 36, "raman_active": false, "kinetic_energy": "N 89%", "motion": "stretches Ta–N"}, {"frequency_cm-1": 857, "symmetry": "B1u (∥ c)", "relative_intensity": 11, "raman_active": false, "kinetic_energy": "N 98%", "motion": "stretches Ta–N"}, {"frequency_cm-1": 862, "symmetry": "Au", "relative_intensity": null, "raman_active": false, "kinetic_energy": "N 93%", "motion": "stretches Ta–N and Li–N"}, {"frequency_cm-1": 862, "symmetry": "B1g", "relative_intensity": null, "raman_active": true, "kinetic_energy": "N 97%", "motion": "stretches Ta–N"}, {"frequency_cm-1": 865, "symmetry": "Ag", "relative_intensity": null, "raman_active": true, "kinetic_energy": "N 95%", "motion": "stretches Ta–N"}]}, "structure": {"cell": {"a": 4.886, "b": 9.678, "c": 14.094}, "sites": [["Li", "8c", 0.093, 0, 0.25], ["Li", "8e", 0, 0.25, 0.2257], ["Li", "16f", 0.0239, 0.0354, 0.0854], ["Ta", "8e", 0, 0.25, 0.419], ["N", "8d", 0.25, 0.3659, 0], ["N", "16f", 0.1819, 0.1246, 0.8364]], "relaxed_in": "r²SCAN", "starting_structure": "a measured one from the Crystallography Open Database"}, "ground_state": {"method": "r²SCAN", "program": "dft", "energy_above_hull_meV_per_atom": 0, "magnetic_order": "none"}, "notes_on_the_results": {"notes": ["The second strongest line, at 713 cm⁻¹, is 93% as strong as the strongest, so a small error could make them change places.", "The Born charges, as means over directions and each element's atoms, are 1.00 for Li, 3.10 for Ta and −2.37 for N. A line's dipole needn't follow from the mean Born charges, since their principal values run from 0.49 to 1.38 for Li and from −4.10 to −1.19 for N."]}, "run_times": {"this_property": ["r²SCAN DFPT Γ-point phonons, permittivity and Born charges with their ground state (32 atoms, 45 k-points, further k-points of its own for the field's response): 1.7 min on 16 vCPUs (Intel Xeon)."]}}